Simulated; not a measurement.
{"material": "amorphous SiO₂/largely crystalline HfO₂ with an oxide layer of 50% Ga and 50% Sn, at 3.6×10¹⁴ cations/cm²", "family": "thinner and thicker dipole layers between amorphous silica and largely crystalline hafnia", "design": {"dopant": "Sn", "codopant": "Ga", "share": 50, "cations": 4}, "added_cations_1e14_per_cm2": {"Ga": 1.81, "Sn": 1.81}, "method": "Learned potentials made this structure. NEP89 quenched the two films, and PET-MAD relaxed them, and then, with every mass set to 25 u, melted the middle of the stack at 5000 K, held it at 3200 K for 4.5 ps, cooled it to 1400 K in 9 ps and then to 100 K, and relaxed it. r²SCAN at 500 eV (PAW, Γ point, dipole correction) then relaxed it for up to 12 steps, towards 0.12 eV/Å. Atoms tagged 0 stayed where the potentials put them, and those tagged 2 moved as one body. The undoped stacks' and crystalline oxides' values were calculated beforehand in the DFT code, with the same PAW files. A threshold shift is the vacuum step of a blank, which is the same stack with a layer of HfO₂, less this stack's. The blank's layer has as many cations as this one. What HSE06 adds to the blank is taken from a blank with eight. No cell was tested for whether bonds still join the silica to the hafnia.", "check_against_measurements": "At this dose the method failed its check. With La, Al and Y, mean shifts from the blank were 0.165 V off, where predicting no shift gives 0.166, though the three came out in the measured order. From the stack with no layer, which wasn't the check's zero, they were 0.05 V off. The measured values were interpolated or scaled from other doses, and the other elements and quantities are unchecked at this one. No measured shift was compared for Ga. No measured shift was compared for Sn.", "limits": "There is no silicon channel, gate metal or fixed charge, and the layer was put at the interface by hand. The potentials have no explicit long-range electrostatics. PET-MAD's energies favour large dipoles more than r²SCAN's do, so it probably exaggerates differences between layers. The slab's free faces can set its gap. The melt's height is fixed by an assumed volume for each oxide, which the added thickness mostly repeats.", "note": "This is one small glass. Its step scatters from glass to glass by 0.6 to 1.2 V, depending on the layer, so only the mean of many is a prediction. A state's shares are as the DFT code divides it among the atoms, and another division would give other shares.", "zero_of_the_shifts": "The blank only adds HfO₂ to HfO₂, which should shift nothing, yet its vacuum step lies 0.21 ± 0.05 V from that of the stack with no layer, for an unknown cause. So the zero of these shifts is unsure by about that much, and those from the blank were mostly more negative than the measured ones.", "threshold_shift_of_all_cells_V": {"mean": 0.028, "standard_error": 0.079, "cells": 119, "mean_from_the_stack_with_no_layer": 0.277}, "r2SCAN": {"vacuum_step_hafnia_less_silica_eV": -1.155, "slab_gap_eV": 2.605, "highest_filled_state_shares": {"O": 0.94, "Si": 0.0, "Hf": 0.06, "Ga": 0.0, "Sn": 0.0}, "lowest_empty_state_shares": {"O": 0.55, "Si": 0.01, "Hf": 0.05, "Ga": 0.02, "Sn": 0.38}, "threshold_shift_V": 0.394, "largest_force_left_eV_per_angstrom": 0.081, "dopants": {"Ga": {"effective_coordination_number": 3.71, "oxygen_bond_angstrom": 1.844, "share_of_its_oxygens_on_Si": 0.25, "share_of_its_oxygens_on_Hf": 0.62}, "Sn": {"effective_coordination_number": 4.57, "oxygen_bond_angstrom": 2.014, "share_of_its_oxygens_on_Si": 0.1, "share_of_its_oxygens_on_Hf": 0.8}}, "Si_O_Si_bridges": 46, "oxygens_on_one_Si": 4, "O_O_bonds": 0}, "structure_from_the_learned_potentials": {"cell_angstrom": [10.5, 10.5, 28.0], "elements": "O Si O O O Si Si Si Si O O Si O O Si O O Si O O O Si O O O O O Si Si Si O O O O O Si O Si O Si O O O Si Si O O O Si Si O O Si O Si O O O O O O Si O O Si O O O O O O Si Hf O O Hf O Hf O Hf O O Hf O Hf O O O O O Hf Hf Hf O O Hf O O O Hf O Hf O Hf O O O O Hf Hf Hf Hf O Hf O O O Hf O O O O O Hf O Hf O O O O Hf O O O O Hf O O O O O Hf O O O O Ga O O Ga Sn O O O Sn", "tags": "00010110100001111010110111100011010001011100000110011110100001100101011122221121112222111111222122112222111122111222211221212211111221112122221111111111111", "positions_angstrom": [[9.705, 2.914, 5.355], [5.353, 4.503, 6.766], [2.316, 9.972, 5.88], [6.15, 3.663, 10.672], [0.91, 6.389, 7.695], [9.258, 6.212, 11.883], [6.773, 9.825, 10.747], [0.956, 6.766, 6.096], [1.605, 7.157, 11.681], [6.154, 0.969, 7.961], [7.594, 1.298, 5.793], [10.492, 2.656, 8.505], [0.578, 3.699, 7.41], [7.671, 8.654, 10.123], [4.952, 2.66, 11.154], [1.528, 7.308, 10.069], [2.183, 10.167, 10.356], [9.18, 1.547, 6.132], [5.41, 9.905, 9.956], [6.654, 5.392, 6.386], [1.08, 3.745, 11.797], [2.369, 10.064, 11.994], [1.204, 1.643, 8.883], [5.523, 1.868, 12.416], [5.746, 6.129, 14.741], [7.681, 0.66, 10.778], [7.555, 0.856, 17.403], [7.882, 5.614, 7.392], [3.874, 9.891, 6.416], [2.011, 6.292, 8.881], [0.21, 6.682, 12.37], [6.429, 6.249, 10.059], [5.508, 2.968, 6.249], [2.629, 5.928, 11.98], [10.183, 0.298, 5.782], [0.75, 9.684, 6.345], [4.953, 0.424, 5.714], [7.742, 7.137, 9.645], [9.308, 1.839, 7.73], [2.414, 4.493, 11.23], [10.134, 0.071, 10.181], [3.667, 3.564, 11.534], [0.666, 5.363, 5.273], [6.073, 1.426, 6.396], [3.725, 6.947, 6.578], [9.153, 5.271, 6.547], [5.13, 4.514, 8.387], [2.205, 4.85, 9.633], [10.033, 3.423, 11.436], [10.303, 4.247, 6.088], [4.221, 5.457, 6.121], [9.894, 3.351, 9.83], [1.011, 0.088, 9.326], [9.18, 9.817, 12.467], [6.312, 4.712, 9.488], [3.804, 10.355, 7.98], [9.58, 1.984, 12.051], [2.442, 7.147, 5.642], [4.506, 8.368, 6.341], [0.769, 9.697, 7.978], [0.193, 8.203, 5.879], [8.028, 8.796, 12.952], [6.595, 9.394, 12.342], [7.91, 7.113, 8.042], [4.909, 0.551, 8.93], [1.908, 8.539, 12.408], [7.689, 4.542, 8.613], [4.467, 1.79, 9.853], [3.37, 6.848, 8.175], [3.901, 10.104, 12.405], [9.079, 6.511, 10.307], [9.199, 0.549, 11.382], [0.926, 6.489, 22.288], [0.918, 2.486, 20.72], [0.926, 5.012, 20.904], [4.424, 1.235, 22.301], [9.681, 8.906, 19.048], [2.515, 9.785, 16.933], [2.675, 5.338, 22.721], [0.835, 2.416, 18.602], [4.352, 9.918, 17.672], [2.874, 8.062, 15.67], [6.173, 3.898, 21.194], [6.176, 0.086, 22.727], [0.922, 1.231, 22.3], [7.922, 10.265, 20.906], [8.029, 8.847, 17.014], [2.458, 3.596, 18.769], [2.626, 8.393, 18.845], [5.701, 0.172, 15.025], [6.015, 4.779, 17.539], [2.727, 4.154, 16.709], [7.924, 6.487, 22.291], [4.42, 7.735, 20.713], [0.924, 10.267, 20.899], [9.608, 4.946, 17.202], [2.672, 2.528, 22.675], [7.919, 2.488, 20.715], [2.647, 0.186, 15.237], [1.28, 1.362, 14.616], [6.176, 7.778, 22.668], [7.923, 1.236, 22.299], [4.425, 10.263, 20.912], [2.674, 3.896, 21.199], [9.634, 3.708, 19.073], [0.481, 3.493, 16.916], [0.619, 8.626, 16.878], [2.678, 5.584, 15.124], [6.174, 9.15, 21.196], [9.673, 9.152, 21.185], [7.977, 2.438, 18.597], [0.724, 7.523, 18.663], [6.3, 3.588, 19.077], [4.424, 6.482, 22.296], [2.668, 7.78, 22.666], [9.666, 2.532, 22.677], [7.92, 7.738, 20.706], [7.845, 7.558, 18.634], [7.694, 6.147, 16.949], [9.675, 5.343, 22.718], [4.423, 5.011, 20.905], [9.61, 1.183, 18.74], [9.674, 7.783, 22.656], [4.642, 7.786, 18.536], [4.42, 2.484, 20.716], [2.672, 9.149, 21.191], [5.621, 8.067, 16.509], [1.411, 0.635, 17.854], [9.532, 6.348, 18.701], [6.287, 8.971, 19.047], [6.151, 10.064, 16.794], [9.675, 0.088, 22.716], [6.174, 5.336, 22.719], [7.925, 8.837, 14.54], [1.276, 5.977, 17.444], [9.57, 10.29, 17.297], [2.669, 0.086, 22.72], [9.909, 6.158, 15.472], [7.923, 5.015, 20.903], [0.926, 7.737, 20.702], [6.171, 2.529, 22.67], [9.672, 3.9, 21.2], [6.16, 6.402, 18.921], [1.466, 0.674, 12.737], [8.179, 7.186, 12.643], [4.646, 3.687, 16.682], [5.14, 0.398, 13.373], [10.216, 0.64, 15.643], [7.922, 3.737, 17.052], [4.191, 6.698, 15.552], [1.221, 6.904, 15.608], [9.108, 4.608, 12.08], [2.282, 2.895, 15.24], [4.185, 6.095, 17.387], [7.202, 7.28, 15.437]]}, "structure_after_r2SCAN": {"cell_angstrom": [10.5, 10.5, 28.0], "elements": "O Si O O O Si Si Si Si O O Si O O Si O O Si O O O Si O O O O O Si Si Si O O O O O Si O Si O Si O O O Si Si O O O Si Si O O Si O Si O O O O O O Si O O Si O O O O O O Si Hf O O Hf O Hf O Hf O O Hf O Hf O O O O O Hf Hf Hf O O Hf O O O Hf O Hf O Hf O O O O Hf Hf Hf Hf O Hf O O O Hf O O O O O Hf O Hf O O O O Hf O O O O Hf O O O O O Hf O O O O Ga O O Ga Sn O O O Sn", "tags": "00010110100001111010110111100011010001011100000110011110100001100101011122221121112222111111222122112222111122111222211221212211111221112122221111111111111", "positions_angstrom": [[9.705, 2.914, 5.355], [5.353, 4.503, 6.766], [2.316, 9.972, 5.88], [6.157, 3.64, 10.671], [0.91, 6.389, 7.695], [9.268, 6.182, 11.859], [6.769, 9.793, 10.754], [0.956, 6.766, 6.096], [1.609, 7.136, 11.678], [6.154, 0.969, 7.961], [7.594, 1.298, 5.793], [10.492, 2.656, 8.505], [0.578, 3.699, 7.41], [7.675, 8.629, 10.134], [4.961, 2.642, 11.169], [1.521, 7.296, 10.069], [2.18, 10.166, 10.355], [9.18, 1.547, 6.132], [5.419, 9.898, 9.947], [6.654, 5.392, 6.386], [1.085, 3.722, 11.777], [2.348, 10.045, 11.992], [1.204, 1.643, 8.883], [5.522, 1.842, 12.434], [5.638, 6.051, 14.618], [7.68, 0.627, 10.795], [7.431, 0.593, 17.454], [7.882, 5.614, 7.392], [3.874, 9.891, 6.416], [2.011, 6.292, 8.881], [0.211, 6.663, 12.368], [6.442, 6.229, 10.069], [5.508, 2.968, 6.249], [2.63, 5.907, 11.978], [10.183, 0.298, 5.782], [0.75, 9.684, 6.345], [4.953, 0.424, 5.714], [7.754, 7.117, 9.647], [9.308, 1.839, 7.73], [2.42, 4.474, 11.221], [10.135, 0.043, 10.207], [3.675, 3.551, 11.532], [0.666, 5.363, 5.273], [6.073, 1.426, 6.396], [3.725, 6.947, 6.578], [9.153, 5.271, 6.547], [5.13, 4.514, 8.387], [2.211, 4.848, 9.626], [10.037, 3.394, 11.439], [10.303, 4.247, 6.088], [4.221, 5.457, 6.121], [9.888, 3.336, 9.831], [1.003, 0.085, 9.331], [9.138, 9.785, 12.513], [6.313, 4.698, 9.491], [3.804, 10.355, 7.98], [9.571, 1.959, 12.058], [2.442, 7.147, 5.642], [4.506, 8.368, 6.341], [0.769, 9.697, 7.978], [0.193, 8.203, 5.879], [7.987, 8.731, 12.965], [6.572, 9.348, 12.341], [7.91, 7.113, 8.042], [4.909, 0.551, 8.93], [1.927, 8.513, 12.398], [7.689, 4.542, 8.613], [4.471, 1.779, 9.864], [3.37, 6.848, 8.175], [3.876, 10.138, 12.403], [9.1, 6.475, 10.282], [9.192, 0.51, 11.41], [0.803, 6.191, 22.301], [0.795, 2.189, 20.733], [0.803, 4.714, 20.917], [4.301, 0.937, 22.314], [9.551, 8.622, 19.06], [2.384, 9.524, 16.939], [2.553, 5.041, 22.734], [0.716, 2.147, 18.611], [4.212, 9.682, 17.684], [2.76, 7.803, 15.694], [6.051, 3.6, 21.207], [6.053, -0.211, 22.74], [0.8, 0.934, 22.313], [7.799, 9.968, 20.919], [7.898, 8.588, 17.013], [2.347, 3.32, 18.785], [2.505, 8.112, 18.85], [5.622, 0.023, 15.056], [5.927, 4.511, 17.556], [2.644, 3.909, 16.744], [7.802, 6.19, 22.304], [4.298, 7.438, 20.726], [0.801, 9.969, 20.912], [9.492, 4.669, 17.186], [2.55, 2.231, 22.688], [7.796, 2.19, 20.728], [2.484, -0.08, 15.243], [1.158, 1.155, 14.668], [6.054, 7.48, 22.681], [7.8, 0.939, 22.312], [4.302, 9.965, 20.925], [2.551, 3.599, 21.212], [9.52, 3.44, 19.079], [0.37, 3.222, 16.919], [0.49, 8.358, 16.891], [2.588, 5.321, 15.138], [6.051, 8.852, 21.209], [9.55, 8.855, 21.198], [7.867, 2.172, 18.622], [0.601, 7.251, 18.675], [6.183, 3.306, 19.086], [4.302, 6.185, 22.309], [2.545, 7.483, 22.679], [9.544, 2.235, 22.69], [7.797, 7.44, 20.719], [7.723, 7.29, 18.638], [7.559, 5.902, 16.898], [9.552, 5.045, 22.731], [4.3, 4.714, 20.918], [9.502, 0.92, 18.755], [9.552, 7.486, 22.669], [4.518, 7.521, 18.537], [4.298, 2.186, 20.728], [2.55, 8.851, 21.204], [5.495, 7.849, 16.524], [1.278, 0.36, 17.869], [9.406, 6.078, 18.669], [6.162, 8.698, 19.052], [6.01, 9.842, 16.823], [9.552, -0.209, 22.729], [6.052, 5.039, 22.732], [7.841, 8.674, 14.549], [1.19, 5.712, 17.466], [9.456, 10.031, 17.31], [2.547, -0.212, 22.732], [9.829, 5.88, 15.48], [7.801, 4.718, 20.916], [0.804, 7.44, 20.715], [6.048, 2.231, 22.683], [9.549, 3.602, 21.213], [6.051, 6.13, 18.922], [1.394, 0.605, 12.75], [8.171, 7.143, 12.59], [4.56, 3.429, 16.696], [5.122, 0.377, 13.404], [10.07, 0.411, 15.672], [7.81, 3.48, 17.073], [4.09, 6.459, 15.516], [1.126, 6.635, 15.622], [9.115, 4.582, 12.08], [2.221, 2.639, 15.284], [4.095, 5.849, 17.356], [7.076, 7.122, 15.446]]}, "run_times": ["melt and quench of 2 cells with the learned potential PET-MAD, 64 runs (155 atoms): 1,915 to 4,981 s each on 4 vCPUs (AMD EPYC, Intel Xeon).", "r²SCAN relaxation, 128 runs (155 atoms): 108 to 999 s each on 16 vCPUs (AMD EPYC, Intel Xeon).", "HSE06 single point, 4 runs (155 atoms): 549 to 798 s each on 16 vCPUs (AMD EPYC, Intel Xeon)."]}